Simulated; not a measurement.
{"formula": "VO2", "space_group": "P4_2/mnm", "property": "band gap and magnetic moments under pressure", "method": {"name": "r²SCAN+U (U = 1 eV on V), from cells of slightly less and more volume with the shape and atoms relaxed, at 0 K", "program": "dft", "known_error": "In our tests of r²SCAN on nine mostly stiff crystals without moments, the gap's dE/d ln V was on average 1.0 eV from the measured one and its dE/dP 7 meV per GPa, though a soft crystal's error per GPa can be many times that, and those tests say nothing of a magnet's slopes."}, "notes": ["The remaining notes are on the crystal's structure and ground state.", "A measured crystal that otherwise matches it is reported with a distortion to a lower symmetry, which the calculated one lacks.", "r²SCAN+U can choose the wrong magnetic order, or give one to a crystal that really has none.", "A U can give moments to a compound with one d electron that really has none, as it does the metal SrVO₃, and VO₂, whose ions really pair."], "caution": "Some of these results are doubtful; see the notes after them.", "structure": {"cell": {"a": 4.44, "c": 2.991}, "sites": [["V", "2a", 0, 0, 0], ["O", "4f", 0.2982, 0.2982, 0]], "relaxed_in": "r²SCAN+U (U = 1 eV on V)", "starting_structure": "a calculated one from the Materials Project"}, "values": {"gap_slope_with_pressure_meV_per_GPa": -4.6, "gap_slope_with_log_volume_eV": 1.2, "least_direct_gap_slope_with_log_volume_eV": 0.86, "log_moment_slope_with_log_volume": 0.72, "hydrostatic_bulk_modulus_GPa": 264}, "measured": ["The measured bulk modulus is 194 GPa, at room temperature, by x-ray diffraction under pressure, on a single crystal, for the crystal whose published structure has space group P2_1/c (Bouvier et al., arXiv:2309.12020, 2023).", "Crystals usually soften as they warm, so a modulus that is measured at room temperature tends to lie below the true one at 0 K.", "Measured on VO2 (monoclinic M1, P21/c): bulk modulus 194 GPa (single crystal, 300 K, single-crystal XRD equation of state).", "Measured on VO2 (monoclinic M1, P21/c): bulk modulus 213 GPa (300 K, high-pressure powder XRD)."], "ground_state": {"method": "r²SCAN+U", "program": "dft", "energy_above_hull_meV_per_atom": 0, "band_gap_eV": 0.46, "magnetic_order": "ferromagnetic"}, "notes_on_the_results": {"notes": ["With 2% less and more volume (steps of 0.02 in ln V), and the shape and atoms relaxed, in the same magnetic order, the pressure changes by +5.50 and −5.04 GPa, which is a bulk modulus of 264 GPa. Each 1% of volume changes a by 0.36% and c by 0.28%.", "The r²SCAN+U gap changes by −26 meV when squeezed and by +22 meV when stretched, so dE/d ln V is 1.20 eV and dE/dP is −4.6 meV per GPa.", "The least direct gap changes by −19 meV when squeezed and by +16 meV when stretched, so its dE/d ln V is 0.86 eV and its dE/dP is −3.3 meV per GPa.", "The integral of the spin density's size, which is 0.41 μB per atom, changes by −1.38% when squeezed and by +1.49% when stretched, so d ln m/d ln V is 0.72. The net moment doesn't change.", "A slope of under 1 eV in the volume is within the method's error, so even its sign is unsure."]}, "run_times": {"this_property": ["r²SCAN+U relaxation in a fixed cell, 4 runs (6 atoms, 648 k-points, spin-polarised): from 8 s (1 step) to 19 s (3 steps) on 16 vCPUs, summing to 55 s.", "r²SCAN+U relaxation in a fixed cell (6 atoms, 648 k-points, spin-polarised, 3 steps): 23 s on 4 vCPUs (AMD EPYC).", "r²SCAN+U single point with band energies, 3 runs (6 atoms, 648 k-points, bands at 64 k-points, spin-polarised): 8 to 9 s each on 4 vCPUs (AMD EPYC), summing to 26 s.", "Together these used 18 vCPU-minutes."]}}